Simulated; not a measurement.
{"formula": "YCuS2", "space_group": "P2_12_12_1", "property": "dielectric response", "method": {"name": "r²SCAN perturbation theory, at 0 K", "program": "dft", "known_error": "In our tests against measurements, in r²SCAN, electronic permittivities over 5, in transition metals' compounds, were typically 16% too high (12 crystals), and static ones under 20 in those compounds were 13% off (10, mostly measured at room temperature)."}, "notes": ["In our tests on crystals that have gaps under 1.5 eV and no Pb or Bi, the electronic permittivity was up to 40% off.", "Our six compounds of Cu had electronic permittivities 15 to 38% too high.", "The indices and the reflectance, at normal incidence, hold well below the gap and above the vibrations, and the polarisability is by Clausius and Mossotti's relation. A single permittivity is a mean over directions, and the single index and the reflectance follow from the mean electronic permittivity. The principal indices are listed lowest first, and the birefringence is their spread.", "Tensors have x along a and y in the plane of a and b, and a Born tensor is that of the atom at its site's listed position, with a row for each direction of the field. An element's sites are numbered in the structure's order.", "The listed frequencies are harmonic, at Γ and transverse, with each degenerate set given once. Stability away from Γ wasn't calculated.", "The static permittivity is for a cell that keeps its shape, so it leaves out any part from a piezoelectric strain.", "The remaining notes are on the crystal's structure and ground state.", "r²SCAN puts Cu's and Ag's filled d levels too high, so such a compound's gap is typically 0.6 to 1.1 eV too narrow, and can close."], "caution": "Some of these results are doubtful; see the notes after them.", "structure": {"cell": {"a": 4.21, "b": 6.059, "c": 12.557}, "sites": [["Y", "4a", 0.2272, 0.1862, 0.1233], ["Cu", "4a", 0.008, 0.3111, 0.6287], ["S", "4a", 0.2266, 0.1127, 0.7767], ["S", "4a", 0.2331, 0.5241, 0.9804]], "relaxed_in": "r²SCAN", "starting_structure": "a calculated one from the Materials Cloud three-dimensional crystals database, as copied in the data set Massive Atomic Diversity"}, "values": {"static_permittivity": 16.6, "electronic_permittivity": 7.8, "ionic_permittivity": 8.76, "refractive_index": 2.79, "principal_refractive_indices": [2.666, 2.84, 2.867], "birefringence": 0.201, "reflectance_below_the_gap": 0.223, "electronic_polarisability_Å3_per_formula_unit": 13.3, "static_permittivity_tensor": [[17.3, 0, 0], [0, 15.7, 0], [0, 0, 16.6]], "electronic_permittivity_tensor": [[7.11, 0, 0], [0, 8.22, 0], [0, 0, 8.07]], "born_charges_e": [{"site": "Y", "mean": 4.25, "tensor": [[4.46, -0.32, 0.22], [-0.1, 4.21, -0.14], [0.09, -0.28, 4.06]]}, {"site": "Cu", "mean": 0.76, "tensor": [[0.62, 0.06, 0.08], [0.04, 0.66, 0.1], [0.1, -0.04, 1.01]]}, {"site": "S1", "mean": -2.5, "tensor": [[-2.51, -0.09, -0.04], [-0.06, -2.43, -0.86], [0, -0.83, -2.57]]}, {"site": "S2", "mean": -2.5, "tensor": [[-2.57, 0.05, -0.23], [0.03, -2.43, 0.09], [-0.14, 0.19, -2.5]]}], "infrared_active_frequencies_cm-1": [73, 73, 76, 82, 95, 95, 100, 102, 104, 111, 114, 132, 139, 143, 153, 183, 197, 208, 221, 222, 224, 235, 235, 241, 242, 258, 268, 277, 294, 303, 314, 348, 364], "permittivity_that_each_adds": [0.19, 0.05, 0.18, 0.0, 0.01, 0.04, 0.0, 0.13, 0.02, 0.02, 0.01, 0.08, 0.08, 0.02, 0.16, 0.28, 2.86, 1.94, 1.44, 0.25, 0.01, 0.13, 0.01, 0.01, 0.0, 0.05, 0.02, 0.34, 0.0, 0.06, 0.25, 0.11, 0.0], "other_optical_frequencies_cm-1": [54, 61, 77, 88, 122, 163, 194, 205, 256, 260, 281, 316], "highest_polar_longitudinal_frequency_cm-1": 364}, "ground_state": {"method": "r²SCAN", "program": "dft", "energy_above_hull_meV_per_atom": 52, "magnetic_order": "none"}, "notes_on_the_results": {"notes": ["The k-mesh may be coarse for the vibrations. It wasn't refined further, since a small error in their forces would change the static permittivity by under 4%.", "The least direct gap is only 1.34 eV in r²SCAN, whose gaps are usually too narrow, so the electronic permittivity and the figures that grow with it may be too large. In our tests r²SCAN's ε∞ was 7% above measurement in GaAs, but 29% in Cu₂O, whose band edge has d states.", "Of the 8.76 that the ions add to the mean permittivity, 2.86 comes from the vibration at 197 cm⁻¹ (kinetic energy 66% S and 31% Y), 1.94 from that at 208 cm⁻¹ (75% S, 15% Y and 10% Cu) and 1.44 from that at 221 cm⁻¹ (72% S and 28% Y). The lowest vibration that adds 0.1 or more is at 73 cm⁻¹ (97% Cu), and adds 0.19. The polar vibrations' mean frequency, weighted by what each adds and taken over inverse squares, is 174 cm⁻¹.", "The lowest optical vibration's kinetic energy is 46% Cu, 38% Y and 16% S, and the highest one's 86% S and 14% Y.", "The remaining notes are on the crystal's structure and ground state.", "The crystal lies 52 meV per atom above another structure of this formula, one from the Materials Project in space group Pnma."]}, "run_times": {"this_property": ["r²SCAN DFPT Γ-point phonons, permittivity and Born charges with their ground state (16 atoms, 72 k-points, further k-points of its own for the field's response): 85 s on 16 vCPUs (AMD EPYC)."]}}